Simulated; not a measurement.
{"formula": "PtTeSe4", "space_group": "C2/m", "property": "one free layer's structure and bands, and the energy to peel it off the crystal", "method": {"name": "r²SCAN+rVV10, with HSE06 for the gap that is marked so", "program": "dft", "known_error": "In our tests its exfoliation energies lay within the wide scatter of measurements for three crystals and 35% under the one measurement for a fourth, the gaps of 11 monolayers were on average a fifth narrower than tunnelling spectra give on a substrate (which itself narrows them), and the ionisation energies of three dichalcogenides were within 0.15 eV of the usual values on a substrate, so that with the narrow gaps their affinities came out 0.4 to 0.6 eV too large, while wide-gap BN's ionisation energy was 1.5 eV too small. Those tests were all without HSE06."}, "notes": ["X lies along the layer's a, and Y along its b.", "Here k is in the reciprocal vectors of the layer's cell.", "The layer's other figures leave out spin–orbit coupling.", "The shortest contact between the crystal's layers is Se–Se.", "The layer was relaxed with about 14 Å of vacuum between its images, keeping its symmetry, and wasn't tested for distortions or unstable vibrations. Its cell is converged to about 0.3% by its stress, with any steps made between relaxations in fixed cells.", "The space group and the ground state are the bulk crystal's, as are the sizes of the errors in the later notes, though their warnings about the method hold for the layer too."], "caution": "Some of these results are doubtful; see the notes after them.", "structure": {"free_layer": {"layer_group_in_its_standard_setting": "p2/m11", "cell": {"a": 3.786, "b": 6.515, "gamma": 90.0}, "columns": ["element", "x", "y", "height_Å"], "atoms": [["Pt", 0.0, 0.0, 0.0], ["Te", 0.5, 0.5, 0.0], ["Se", 0.0, 0.6973, -1.589], ["Se", 0.5, 0.1337, -1.444], ["Se", 0.5, 0.8663, 1.444], ["Se", 0.0, 0.3027, 1.589]], "relaxed_in": "r²SCAN+rVV10"}, "bulk_crystal": {"cell": {"a": 13.616, "b": 3.796, "c": 6.563, "beta": 118.84}, "sites": [["Pt", "2a", 0, 0, 0], ["Te", "2d", 0, 0.5, 0.5], ["Se", "4i", 0.1326, 0, 0.4358], ["Se", "4i", 0.3792, 0, 0.015]], "relaxed_in": "r²SCAN+rVV10", "starting_structure": "a calculated one from the Alexandria database"}}, "values": {"exfoliation_energy_meV_per_Å2": 19.9, "exfoliation_energy_meV_per_atom": 83, "exfoliation_energy_from_a_better_stacking_meV_per_Å2": 21.4, "layer_band_gap_eV": 0.68, "layer_gap_is_direct": null, "layer_least_direct_gap_eV": 0.73, "layer_least_direct_gap_at": "a point near k = (0.23, 0.04)", "layer_band_gap_hse06_eV": 1.07, "layer_band_gap_with_spin_orbit_eV": 0.69, "layer_ionisation_energy_eV": 5.23, "layer_electron_affinity_eV": 4.55, "layer_magnetic_order": "none", "layer_thickness_between_outermost_nuclei_Å": 3.18, "layer_strain_when_freed_percent": {"least": -0.7, "greatest": -0.3}, "layer_spacing_in_the_crystal_Å": 5.96, "shortest_contact_between_layers_Å": 3.45}, "ground_state": {"method": "r²SCAN+rVV10", "program": "dft", "energy_above_hull_meV_per_atom": 70, "magnetic_order": "none"}, "notes_on_the_results": {"notes": ["By an estimate from runs of rigid layers, the crystal would gain 1.5 meV/Å² by sliding its layers to another stacking.", "The layer's gap comes out indirect, with its valence top at a point 0.5 of the way from Γ to X and its conduction bottom at a point near k = (0.25, 0.19), but by under 0.1 eV, too little for the method to settle.", "In HSE06, by the DFT code, at the same positions and without spin–orbit coupling, the layer's gap is 1.07 eV, direct or nearly so. The crystal's gap in HSE06 is 0.08 eV.", "In the DFT code's r²SCAN+rVV10, the layer's gap is 0.69 eV with spin–orbit coupling and 0.68 eV without."]}, "run_times": {"this_property": ["r²SCAN+rVV10 single point, 9 runs (6 atoms, 1,485 k-points): 23 to 31 s each on 16 vCPUs (AMD EPYC), summing to 4.1 min.", "r²SCAN+rVV10 single point, 3 runs (6 atoms): from 10 s (40 k-points, cell with vacuum) to 24 s (135 k-points, cell with vacuum) on 4 vCPUs (AMD EPYC), summing to 45 s.", "r²SCAN+rVV10 relaxation in a fixed cell, 4 runs (6 atoms, 135 k-points, cell with vacuum): from 12 s (4 steps) to 17 s (5 steps) on 16 vCPUs (AMD EPYC), summing to 59 s.", "r²SCAN+rVV10 single point with band energies, 4 runs (6 atoms, 40 k-points, cell with vacuum): from 10 s (bands at 54 k-points) to 12 s (bands at 83 k-points) on 16 vCPUs (AMD EPYC), summing to 43 s.", "r²SCAN+rVV10 single point with band energies, 2 runs (6 atoms, 40 k-points, bands at 15 k-points, cell with vacuum): 11 to 13 s each on 4 vCPUs (AMD EPYC).", "HSE06 single point with band energies (6 atoms, 32 k-points, bands at 7 k-points, cell with vacuum): 19 s on 32 vCPUs (AMD EPYC).", "HSE06 single point with band energies, 3 runs (6 atoms, 108 k-points): from 20 s (bands at 7 k-points) to 22 s (bands at 8 k-points) on 16 vCPUs (AMD EPYC), summing to 63 s.", "HSE06 single point (6 atoms, 32 k-points, cell with vacuum): 16 s on 32 vCPUs (AMD EPYC).", "HSE06 single point (6 atoms, 108 k-points): 17 s on 16 vCPUs (AMD EPYC).", "r²SCAN+rVV10+SOC single point with band energies (6 atoms, 30 k-points, bands at 16 k-points): 13 s on 16 vCPUs (AMD EPYC).", "Together these used 2.3 vCPU-hours."]}}